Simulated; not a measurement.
{"formula": "Cs2Mo4O13", "space_group": "P-1", "property": "spin–orbit splittings at the band edges", "method": {"name": "r²SCAN with spin–orbit coupling", "program": "dft", "known_error": "In our tests on 11 semiconductors with no atom heavier than tellurium, r²SCAN's split-off energies were typically 5% under the measured ones (in Carrier and Wei, arXiv:cond-mat/0403409), while its gaps are usually too narrow, and its spin splittings have had only one test against measurement (Sakano et al., arXiv:1205.3005)."}, "notes": ["The bands, and so the gap, were made self-consistent with spin–orbit coupling, with no atom moved.", "The crystal has an inversion, which with time reversal keeps every level twofold, so no band's spins are split.", "Coordinates of k are in the reciprocal axes of the conventional cell.", "The remaining notes are on the crystal's structure and ground state.", "In a wide-gap oxide of Ti, V, Nb, Ta, Mo or W, the gap in r²SCAN is typically 0 to 15% below the measured edge of absorption, by our tests."], "structure": {"cell": {"a": 8.457, "b": 8.734, "c": 10.479, "alpha": 106.52, "beta": 103.52, "gamma": 109.4}, "sites": [["Cs", "2i", 0.0767, 0.1257, 0.3046], ["Cs", "2i", 0.3518, 0.8078, 0.5845], ["Mo", "2i", 0.1213, 0.4387, 0.7328], ["Mo", "2i", 0.1486, 0.7125, 0.0511], ["Mo", "2i", 0.4643, 0.2852, 0.965], ["Mo", "2i", 0.4963, 0.5815, 0.2866], ["O", "2i", 0.0035, 0.7818, 0.3725], ["O", "2i", 0.0129, 0.5416, 0.6567], ["O", "2i", 0.0148, 0.7781, 0.9539], ["O", "2i", 0.0183, 0.4318, 0.8859], ["O", "2i", 0.2754, 0.8971, 0.2058], ["O", "2i", 0.2987, 0.7003, 0.9316], ["O", "2i", 0.3115, 0.4921, 0.6647], ["O", "2i", 0.3498, 0.0679, 0.8534], ["O", "2i", 0.3504, 0.3963, 0.872], ["O", "2i", 0.3508, 0.4845, 0.3586], ["O", "2i", 0.3594, 0.6173, 0.138], ["O", "2i", 0.3864, 0.2027, 0.5902], ["O", "2i", 0.392, 0.3068, 0.1094]], "relaxed_in": "r²SCAN", "starting_structure": "a calculated one from the Materials Project"}, "values": {"r²SCAN_gap_without_the_coupling_eV": 3.53, "r²SCAN_gap_with_the_coupling_eV": 3.52, "valence_top_at": "zone-boundary point k = (0, 0, 0.5)", "conduction_bottom_at": "near k = (0.29, −0.17, 0.25)", "valence_spin_splitting_meV": 0, "valence_spin_splitting_coefficient_α_eV_Å": 0, "conduction_spin_splitting_meV": 0, "conduction_spin_splitting_coefficient_α_eV_Å": 0}, "ground_state": {"method": "r²SCAN", "program": "dft", "energy_above_hull_meV_per_atom": 3, "magnetic_order": "none"}, "notes_on_the_results": {"notes": ["Without the coupling, neither edge is a threefold level that lies clear of the other bands, so no split-off energy is given."]}, "run_times": {"this_property": ["r²SCAN+SOC single point with band energies (38 atoms, 18 k-points, with a search for the band edges over many further k-points): 48 s on 16 vCPUs (AMD EPYC)."]}}